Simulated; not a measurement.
{"formula": "RbPbPdF6", "space_group": "Imma", "property": "electric field gradients and quadrupole couplings", "method": {"name": "r²SCAN", "program": "dft", "known_error": "In our tests on 74 crystals, none a known magnet or with a U, 83 quadrupole couplings lay typically 10% from the measured ones, but small ones can be far off, and in four salts with nearly degenerate d orbitals Fe's Mössbauer splittings were mostly 1.6 to 3 times too large."}, "notes": ["The gradients are for atoms at rest. Vzz is the tensor's principal value of largest size. A coupling is the size of eQVzz/h, for the isotope's tabulated quadrupole moment Q (Stone, IAEA, INDC(NDS)-0833, 2021). A site's number counts its element's sites in the structure's order.", "Spin–orbit coupling is left out, which can move the gradients at and beside Pb. In our tests it moved some heavy elements' by next to nothing, and Bi's in Bi₂Se₃ by over half.", "We haven't compared a gradient at Pb with measurement, so the known error doesn't cover it.", "The gradients are those of the magnetic state, whose order, uneven filling of the orbitals or slight distortion can give a site a gradient or an asymmetry that the structure's symmetry forbids. Where it makes a site's atoms differ, the largest is given. An NQR line leaves out the hyperfine field of that order, which would split it.", "The remaining notes are on the crystal's structure and ground state.", "r²SCAN can choose the wrong magnetic order, or give one to a crystal that really has none."], "caution": "Some of these results are doubtful; see the notes after them.", "values": {"sites": {"Rb": {"Vzz_1e21_V_per_m2": -2.51, "asymmetry": 0.97, "isotope": "87Rb", "quadrupole_coupling_size_MHz": 8.09, "highest_NQR_line_MHz": 4.64}, "Pb": {"Vzz_1e21_V_per_m2": -23.2, "asymmetry": 0.15}, "Pd": {"Vzz_1e21_V_per_m2": null}, "F1": {"Vzz_1e21_V_per_m2": 10.8, "asymmetry": 0.24}, "F2": {"Vzz_1e21_V_per_m2": 2.58, "asymmetry": 0.92}, "F3": {"Vzz_1e21_V_per_m2": 16.3, "asymmetry": 0.19}}}, "structure": {"cell": {"a": 7.856, "b": 8, "c": 10.213}, "sites": [["Rb", "4e", 0, 0.25, 0.6605], ["Pb", "4c", 0.25, 0.25, 0.25], ["Pd", "4a", 0, 0, 0], ["F", "4e", 0, 0.25, 0.0755], ["F", "4e", 0, 0.25, 0.3844], ["F", "16j", 0.1753, 0.0361, 0.8667]], "relaxed_in": "r²SCAN", "starting_structure": "a calculated one from the Alexandria database"}, "ground_state": {"method": "r²SCAN", "program": "dft", "energy_above_hull_meV_per_atom": 37, "magnetic_order": "antiferromagnetic"}, "notes_on_the_results": {"notes": ["In 10²¹ V/m², Vzz comes out as −11.3 (asymmetry 0.00) at Pd. That isn't given as a value, since it's what is left of large parts that cancel, on which our codes have disagreed.", "Where the asymmetry is near 1, Vzz's sign and axis say little.", "The remaining notes are on the crystal's structure and ground state.", "Without a U, the gap in r²SCAN of a compound with moments on an open d shell can be several times too narrow."]}, "run_times": {"this_property": ["r²SCAN single point with electric field gradients (36 atoms, 72 k-points, spin-polarised): 36 s on 16 vCPUs (AMD EPYC)."]}}